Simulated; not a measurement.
{"formula": "Ni4Pd5Pt2", "space_group": "C2/m", "property": "orbital make-up of the electronic states", "method": {"name": "r²SCAN, with Löwdin's projections of the states", "program": "our DFT code", "known_error": "In our tests on 61 crystals, our DFT code and VASP agreed within 0.05 eV on a centre and 1 point on a share nine times in ten, but another choice of orbitals often changes a share by 10 to 60% of itself, and typically moves a centre by 0.1 eV, or by 0.3 for an early metal's d and 0.7 for a metal's p."}, "notes": ["Our DFT code projects the states on free atoms' orbitals, made orthogonal by Löwdin's method, and our own script averages over energy, so counts and shares are approximate.", "A shell's centre is the mean energy of the middle 80% of its filled states, over all its element's atoms, and its marks are the means around their 10% and 90% points. Its count includes its share of the bonds, so a formally empty shell has one too.", "Energies are from the Fermi level, and states are counted down to −12 eV. A shell may have gaps between its marks, so its centre is a mean and needn't be a level. Weight in a distant band can pull a mark far out, and the centre too.", "Densities of states are of both spins, and are converged to about 5%, except beside narrow peaks and in dips. Those at the Fermi level are averaged over about 0.1 eV, so beside a steep edge they take in its tail.", "The rest of the states lies in shells that aren't named, such as most elements' outer s, or in no orbital, as between the atoms. Most metals' empty p shells aren't projected on, so their neighbours' counts and shares take in part of that weight.", "These states are calculated without spin–orbit coupling, which would split Pt 5d.", "The remaining notes are on the crystal's structure and ground state.", "r²SCAN can give a metal moments that are too large, or that the real one lacks, and can choose the wrong order."], "values": {"filled_shells": {"Ni 3d": {"electrons_per_atom": 8.7, "centre_eV": -2.08, "lower_mark_eV": -4.2, "upper_mark_eV": -0.6}, "Pd 4d": {"electrons_per_atom": 9.3, "centre_eV": -3.0, "lower_mark_eV": -5.2, "upper_mark_eV": -0.8}, "Pt 5d": {"electrons_per_atom": 9.0, "centre_eV": -3.35, "lower_mark_eV": -5.5, "upper_mark_eV": -0.8}}, "states_at_the_fermi_level_per_eV_per_atom": 0.77, "mean_states_per_eV_per_atom_in_ranges_from_the_fermi_level": {"−1.5 to 0 eV": 1.7, "−0.3 to 0 eV": 1.03, "0 to 0.3 eV": 0.79, "0 to 1.5 eV": 0.58}, "shares_at_the_fermi_level_percent": {"Ni 3d": 43, "Pd 4d": 32, "Pt 5d": 15, "the rest": 11}, "states_at_the_fermi_level_per_eV_per_atom_of_its_element": {"Ni 3d": 0.91, "Pd 4d": 0.54, "Pt 5d": 0.62}}, "structure": {"cell": {"a": 8.529, "b": 3.813, "c": 9.486, "beta": 103.11}, "sites": [["Ni", "4i", 0.1887, 0, 0.271], ["Ni", "4i", 0.4487, 0, 0.1816], ["Pd", "2a", 0, 0, 0], ["Pd", "4i", 0.2794, 0, 0.905], ["Pd", "4i", 0.3612, 0, 0.5522], ["Pt", "4i", 0.0837, 0, 0.6466]], "relaxed_in": "r²SCAN", "starting_structure": "a calculated one from the Alexandria database"}, "ground_state": {"method": "r²SCAN", "program": "our DFT code", "energy_above_hull_meV_per_atom": 41, "magnetic_order": "ferromagnetic"}, "notes_on_the_results": {"notes": ["Within 1.5 eV of the Fermi level the density of states, per eV and atom and averaged over about 0.1 eV, is highest (2.26) at −1.45 eV. Within 1.5 eV of the Fermi level it is lowest (0.27) at the upper end of that range."]}, "run_times": {"this_property": ["Our DFT code, r²SCAN single point with density of states (11 atoms, 400 k-points, 2,527-point k-mesh for the density of states, spin-polarised): 2.4 min on 16 vCPUs (AMD EPYC)."]}}